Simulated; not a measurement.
{"material": "HfS₂ on GeSe", "family": "stacked monolayers of unlike semiconductors", "design": {"first": "GeSe", "second": "HfS2"}, "what": "The band offsets of one monolayer on another. The barrier for an electron is the second sheet's conduction edge less the first's, and for a hole the first's valence edge less the second's. Where a sheet's two faces are of different elements, the one named last faces the other sheet. A polar sheet's free structure may be given either way up. No sheet's stability was tested. Structures are Cartesian, in Å.", "method": "Each free sheet is relaxed in r²SCAN+rVV10 within its structure type, after a rough relaxation in PBEsol. Its band edges against the vacuum are HSE06's, with r²SCAN's shift by spin–orbit coupling. A slightly strained common cell, relaxed in r²SCAN+rVV10, adds the dipole that joining makes. It stands for a twisted or incommensurate stack, on which the spacing and binding depend. The sheets' mixing of states and screening of each other are left out, as are excitons, and an alloy is one ordered cell. All is in VASP, without spin polarisation.", "check_against_measurements": {"summary": "No barrier for electrons was scored against a measurement in this family. Five between dichalcogenides of Mo, W or Pt were missed by 0.07 eV on average (Baranowski 2017, Li 2021, Catanzaro 2023, Zhao 2024, Zhang 2025). The one that was found for another sheet, from MoS₂ into BN, is converted from two measurements for holes that disagree (Xing 2020, Huberich 2026), and the calculation is 1.3 eV under their mean. The barrier for holes failed its check, mostly through doubtful measurements that it missed by up to 2.8 eV, as from WSe₂ into SnS₂ (Zribi 2019). It was 0.4 to 0.5 eV too small into BN from three dichalcogenides (Ulstrup 2019, Sushko 2020, Magorrian 2022), and 0.4 too large from MoSe₂ into PbI₂ (Xiao 2020). From WS₂ into GaS it is 0.97 eV, against 0.58 for stoichiometric GaS and 0.92 for a sulphur-poor film (Lu 2021). The least change below is a guess from those misses. No binding energy was checked.", "properties": {"barrier for electrons": {"bar": "unchecked", "least_change_taken_as_resolved": "0.6 eV"}}, "failed": {"barrier for holes": "an error in a change of 1.12 eV, against a bar of 0.35 and 1.07 for predicting no change, mostly through three doubtful measurements among nine"}}, "caution": "Some of these results are doubtful; see the notes after them.", "first": {"name": "GeSe", "formula": "GeSe", "structure_type": "puckered, like black phosphorus", "edges_against_the_facing_vacuum_eV": {"r2SCAN": {"valence": -4.908, "conduction": -3.314}, "HSE06": {"valence": -5.065, "conduction": -3.193}, "HSE06_with_spin_orbit_shift": {"valence": -5.048, "conduction": -3.229}}, "edges_in_this_cell's_zone": ["0.55 Å⁻¹ from Γ", "0.65 Å⁻¹ from Γ"], "gap_eV": 1.819, "least_direct_gap_eV": 2.076, "vacuum_rise_from_far_to_facing_side_eV": -0.0, "before_relaxing": {"symbols": ["Ge", "Se", "Ge", "Se"], "cell": [[3.96, 0.0, 0.0], [0.0, 4.368, 0.0], [0.0, 0.0, 16.544]], "positions": [[0.0, 0.17472, 9.544], [1.98, 2.00928, 9.544], [1.98, 2.35872, 7.0], [0.0, -0.17472, 7.0]]}, "relaxed": {"symbols": ["Ge", "Se", "Ge", "Se"], "cell": [[3.786147, 0.0, 0.0], [0.0, 4.580577, 0.0], [0.0, 0.0, 16.58345]], "positions": [[0.0, 0.279277, 9.58345], [1.893074, 2.011011, 9.462981], [1.893074, 2.569566, 7.0], [0.0, 4.3013, 7.120468]]}}, "second": {"name": "HfS2", "formula": "HfS2", "structure_type": "octahedra, like CdI₂", "edges_against_the_facing_vacuum_eV": {"r2SCAN": {"valence": -6.692, "conduction": -5.065}, "HSE06": {"valence": -6.999, "conduction": -4.911}, "HSE06_with_spin_orbit_shift": {"valence": -6.925, "conduction": -4.918}}, "edges_in_this_cell's_zone": ["Γ", "M"], "gap_eV": 2.007, "least_direct_gap_eV": 2.883, "vacuum_rise_from_far_to_facing_side_eV": 0.0, "before_relaxing": {"symbols": ["S", "Hf", "S"], "cell": [[3.6465, 0.0, 0.0], [-1.82325, 3.157962, 0.0], [0.0, 0.0, 16.877623]], "positions": [[-0.0, 2.105308, 7.0], [0.0, 0.0, 8.438812], [1.82325, 1.052654, 9.877623]]}, "relaxed": {"symbols": ["S", "Hf", "S"], "cell": [[3.628752, 0.0, 0.0], [-1.814376, 3.142591, 0.0], [0.0, 0.0, 16.875097]], "positions": [[-0.0, 2.095061, 7.0], [-0.0, 0.0, 8.437548], [1.814376, 1.04753, 9.875097]]}}, "alignment": "type II, with electrons in HfS₂ and holes in GeSe, 0.36 eV apart", "barriers_from_first_into_second_eV": {"electron": -1.461, "hole": 1.648}, "stack": {"principal_strains": [[0.0147, -0.0206], [0.0219, -0.014]], "spacing_A": 3.231, "rigid_binding_meV_per_A2": 17.39, "rise_of_second_sheet_by_the_dipole_eV": 0.228, "before_relaxing": {"symbols": ["Ge", "Se", "Ge", "Se", "Ge", "Se", "Ge", "Se", "Ge", "Se", "Ge", "Se", "Ge", "Se", "Ge", "Se", "Ge", "Se", "Ge", "Se", "Ge", "Se", "Ge", "Se", "Ge", "Se", "Ge", "Se", "Ge", "Se", "Ge", "Se", "S", "Hf", "S", "S", "Hf", "S", "S", "Hf", "S", "S", "Hf", "S", "S", "Hf", "S", "S", "Hf", "S", "S", "Hf", "S", "S", "Hf", "S", "S", "Hf", "S", "S", "Hf", "S", "S", "Hf", "S", "S", "Hf", "S"], "cell": [[7.416569, 0.0, 0.0], [3.708286, 18.59084, 0.0], [0.0, 0.0, 23.220547]], "positions": [[7.41657, 13.65976, 9.58345], [5.562427, 11.902646, 9.462981], [5.562427, 11.335904, 7.0], [7.41657, 9.57879, 7.120468], [7.416569, 9.01205, 9.58345], [5.562427, 7.254936, 9.462981], [5.562427, 6.688194, 7.0], [7.416569, 4.93108, 7.120468], [7.416569, 4.36434, 9.58345], [5.562426, 2.607226, 9.462981], [5.562426, 2.040484, 7.0], [7.416569, 0.28337, 7.120468], [3.708285, 13.65976, 9.58345], [9.270711, 11.902646, 9.462981], [9.270711, 11.335904, 7.0], [3.708285, 9.57879, 7.120468], [3.708285, 9.01205, 9.58345], [1.854142, 7.254936, 9.462981], [1.854142, 6.688194, 7.0], [3.708285, 4.93108, 7.120468], [3.708285, 4.36434, 9.58345], [1.854142, 2.607226, 9.462981], [1.854142, 2.040484, 7.0], [3.708284, 0.28337, 7.120468], [7.41657, 18.30747, 9.58345], [5.562427, 16.550356, 9.462981], [5.562427, 15.983614, 7.0], [7.41657, 14.2265, 7.120468], [3.708286, 18.30747, 9.58345], [9.270712, 16.550356, 9.462981], [9.270712, 15.983614, 7.0], [3.708285, 14.2265, 7.120468], [7.72657, 14.629542, 16.220547], [5.872428, 15.662367, 14.782999], [5.872427, 13.596718, 13.34545], [4.018286, 14.629542, 16.220547], [9.580712, 15.662367, 14.782999], [9.580712, 13.596718, 13.34545], [5.872428, 11.531069, 16.220547], [4.018285, 12.563893, 14.782999], [4.018285, 10.498245, 13.34545], [9.580712, 11.531069, 16.220547], [7.72657, 12.563893, 14.782999], [7.726569, 10.498245, 13.34545], [4.018285, 8.432595, 16.220547], [2.164143, 9.46542, 14.782999], [2.164142, 7.399771, 13.34545], [7.72657, 8.432595, 16.220547], [5.872427, 9.46542, 14.782999], [5.872427, 7.399771, 13.34545], [5.872427, 5.334122, 16.220547], [4.018285, 6.366947, 14.782999], [4.018284, 4.301298, 13.34545], [2.164143, 5.334122, 16.220547], [7.726569, 6.366947, 14.782999], [7.726569, 4.301298, 13.34545], [4.018285, 2.235649, 16.220547], [2.164142, 3.268473, 14.782999], [2.164142, 1.202825, 13.34545], [7.726569, 2.235649, 16.220547], [5.872427, 3.268473, 14.782999], [5.872426, 1.202825, 13.34545], [5.872428, 17.728015, 16.220547], [0.31, 0.17, 14.782999], [4.018285, 16.695191, 13.34545], [9.580712, 17.728015, 16.220547], [4.018284, 0.17, 14.782999], [7.72657, 16.695191, 13.34545]]}, "relaxed": {"symbols": ["Ge", "Se", "Ge", "Se", "Ge", "Se", "Ge", "Se", "Ge", "Se", "Ge", "Se", "Ge", "Se", "Ge", "Se", "Ge", "Se", "Ge", "Se", "Ge", "Se", "Ge", "Se", "Ge", "Se", "Ge", "Se", "Ge", "Se", "Ge", "Se", "S", "Hf", "S", "S", "Hf", "S", "S", "Hf", "S", "S", "Hf", "S", "S", "Hf", "S", "S", "Hf", "S", "S", "Hf", "S", "S", "Hf", "S", "S", "Hf", "S", "S", "Hf", "S", "S", "Hf", "S", "S", "Hf", "S"], "cell": [[7.416569, 0.0, 0.0], [3.708286, 18.59084, 0.0], [0.0, 0.0, 22.714375]], "positions": [[7.421885, 13.654794, 9.629448], [5.567972, 11.900625, 9.501912], [5.559356, 11.328588, 7.02912], [7.414324, 9.585946, 7.142323], [7.413208, 8.997084, 9.604647], [5.556602, 7.243886, 9.457748], [5.557198, 6.675151, 7.0], [7.413001, 4.937908, 7.116713], [7.414485, 4.370862, 9.593391], [5.557791, 2.619932, 9.500014], [5.558611, 2.035508, 7.026305], [7.414116, 0.295421, 7.154975], [3.713608, 13.654792, 9.629452], [9.276234, 11.900558, 9.501974], [9.267648, 11.328596, 7.029177], [3.706073, 9.586048, 7.142261], [3.705389, 8.997506, 9.604801], [1.848049, 7.243917, 9.457724], [1.848929, 6.675115, 7.000149], [3.704657, 4.937836, 7.116583], [3.706186, 4.370905, 9.593335], [1.849498, 2.619909, 9.499949], [1.850328, 2.035457, 7.026317], [3.705843, 0.295428, 7.154971], [7.423744, 18.300124, 9.63133], [5.570941, 16.552247, 9.494848], [5.561077, 15.975918, 7.026865], [7.417107, 14.233322, 7.153481], [3.715446, 18.30013, 9.631366], [9.279213, 16.552237, 9.49487], [9.26934, 15.975976, 7.026827], [3.708806, 14.233317, 7.153478], [7.726466, 14.646128, 15.708464], [5.871838, 15.665036, 14.278294], [5.869147, 13.582422, 12.838806], [4.018179, 14.646127, 15.708462], [9.580127, 15.665035, 14.278287], [9.577425, 13.58242, 12.838804], [5.872542, 11.554536, 15.711972], [4.01798, 12.565773, 14.279902], [4.017504, 10.487943, 12.841569], [9.580822, 11.554533, 15.711972], [7.726268, 12.565779, 14.279901], [7.725785, 10.487941, 12.841563], [4.020891, 8.456523, 15.710974], [2.163902, 9.472397, 14.28073], [2.17024, 7.384738, 12.859365], [7.729174, 8.456522, 15.710971], [5.872171, 9.472384, 14.280737], [5.878535, 7.384743, 12.859346], [5.877956, 5.344579, 15.714375], [4.022304, 6.369765, 14.291118], [4.018263, 4.286257, 12.848007], [2.169673, 5.344568, 15.714366], [7.730579, 6.369772, 14.291124], [7.726542, 4.286257, 12.848018], [4.018201, 2.247957, 15.712772], [2.165159, 3.264475, 14.281669], [2.162687, 1.183691, 12.844521], [7.726498, 2.247957, 15.71277], [5.873448, 3.264474, 14.281678], [5.87097, 1.183697, 12.844523], [5.871942, 17.742195, 15.707939], [0.310768, 0.171183, 14.277429], [4.015982, 16.67575, 12.84054], [9.580225, 17.742193, 15.707942], [4.019067, 0.171179, 14.277424], [7.724261, 16.675752, 12.840539]]}}, "notes_on_the_results": {"warnings": ["Whatever its alignment is said to be, the junction has next to no gap, by HSE06's or r²SCAN's edges or at the k-points of the strained stack. Electrons can then cross between the sheets, which the stack's coarse k-mesh counts badly, so the dipole, the barriers and the type of alignment are unreliable."]}, "run_times": ["r²SCAN+rVV10 relaxation of a free sheet in VASP, on 8×8 k-points (4 atoms): 1,366 s on 16 vCPUs (AMD EPYC).", "r²SCAN and HSE06 bands of a free sheet in VASP, on 12×10 k-points (4 atoms): 320 s on 16 vCPUs (AMD EPYC).", "r²SCAN bands of a free sheet with spin–orbit coupling in VASP, on 36×30 k-points (4 atoms): 1,749 s on 16 vCPUs (AMD EPYC).", "r²SCAN+rVV10 relaxation of a free sheet in VASP, on 9×9 k-points (3 atoms): 265 s on 16 vCPUs (Intel Xeon).", "r²SCAN and HSE06 bands of a free sheet in VASP, on 18×18 k-points (3 atoms): 206 s on 16 vCPUs (Intel Xeon).", "r²SCAN bands of a free sheet with spin–orbit coupling in VASP, on 36×36 k-points (3 atoms): 525 s on 16 vCPUs (AMD EPYC).", "r²SCAN+rVV10 search for the stack's spacing in VASP, on 3×2 k-points (68 atoms): 5,888 s on 60 vCPUs (AMD EPYC).", "r²SCAN+rVV10 relaxation of the stack in VASP, on 3×2 k-points, 2 runs (68 atoms): 2,079 to 3,266 s each on 60 vCPUs (AMD EPYC).", "r²SCAN+rVV10 energy and dipole of the stack in VASP, on 3×2 k-points (68 atoms): 2,095 s on 60 vCPUs (Intel Xeon).", "r²SCAN+rVV10 energy and dipole of the stack's lower sheet in VASP, on 3×2 k-points (32 atoms): 307 s on 60 vCPUs (AMD EPYC).", "r²SCAN+rVV10 energy and dipole of the stack's upper sheet in VASP, on 3×2 k-points (36 atoms): 609 s on 60 vCPUs (AMD EPYC)."]}